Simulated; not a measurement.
{"material": "amorphous Si₄₃N₃₁H₂₆ at 1.986 g/cm³", "nominal_atomic_percent": {"H": 26.0, "N": 31.0, "Si": 43.0}, "how_its_cells_were_made": "Learned potentials (NEPs) cooled 6 melts of about 123 atoms (starting temperature 3300 to 3700 K) at 7.1 to 33 K/ps, at the stated density. Of several coolings of each, the amorphous one of lowest energy was annealed by the learned potential PET-MAD. The amorphous ones were 4 from NEP89 and 2 from the NEP fitted to PBEsol. VASP, in r²SCAN+rVV10 without spin, then relaxed each glass's atoms at 0 K. Springs hindered gas molecules from forming while it was hot. The density is an input. So fast a quench leaves far more dangling bonds than a real film has, and the composition may really crystallise or unmix.", "cell": "Number 1 of 6. One cell's values scatter about the glass's.", "atoms_in_the_cell": {"H": 32, "N": 38, "Si": 53}, "structure": {"method": "A learned potential's quench, last relaxed in r²SCAN+rVV10 by our DFT code.", "cubic_cell_side_angstrom": 11.974, "positions_angstrom": {"H": [[11.11, 8.77, 1.59], [2.58, 9.62, 4.2], [8.49, 11.41, 1.48], [8.87, 7.6, 6.68], [1.4, 7.45, 11.09], [8.1, 3.75, 11.44], [8.63, 10.77, 6.71], [1.6, 11.86, 10.89], [9.42, 1.37, 6.65], [11.77, 0.47, 8.92], [7.27, 9.12, 5.59], [4.13, 1.73, 6.8], [0.1, 9.85, 11.52], [10.52, 10.27, 7.47], [7.74, 11.11, 11.28], [1.44, 11.06, 5.89], [10.4, 11.7, 4.42], [4.01, 3.02, 0.55], [1.26, 8.98, 2.23], [1.67, 3.39, 3.92], [6.78, 2.16, 0.23], [3.77, 7.65, 8.51], [8.04, 9.37, 8.4], [1.43, 1.93, 5.91], [4.35, 10.51, 7.21], [11.01, 0.73, 0.01], [5.89, 7.61, 9.26], [5.63, 0.38, 10.51], [7.05, 6.59, 7.68], [3.92, 4.09, 6.39], [9.39, 0.24, 8.98], [2.01, 9.23, 7.32]], "N": [[9.91, 5.04, 2.28], [0.76, 4.88, 2.12], [8.85, 7.54, 1.69], [9.7, 2.15, 6.06], [7.35, 10.44, 10.6], [7.22, 7.67, 11.44], [10.99, 2.86, 3.69], [11.54, 8.38, 9.46], [3.86, 9.07, 1.09], [10.26, 7.1, 4.17], [0.27, 5.74, 9.4], [9.28, 5.92, 8.9], [0.09, 5.0, 5.2], [2.13, 7.11, 3.76], [7.67, 11.88, 1.09], [6.52, 9.29, 1.83], [9.27, 5.0, 5.72], [10.51, 1.16, 11.2], [0.53, 2.38, 6.03], [6.74, 5.18, 9.79], [8.21, 3.52, 7.98], [11.18, 6.85, 7.04], [1.61, 8.3, 7.25], [11.1, 6.63, 0.06], [11.41, 3.67, 0.3], [8.34, 8.57, 8.94], [7.56, 6.09, 3.72], [9.66, 9.06, 11.41], [0.05, 9.27, 4.5], [11.17, 0.05, 5.01], [11.34, 9.85, 7.05], [4.94, 7.67, 3.49], [6.42, 4.51, 5.93], [8.91, 3.68, 10.82], [10.97, 4.12, 7.62], [9.17, 2.45, 1.36], [8.08, 3.39, 3.81], [3.94, 6.66, 6.12]], "Si": [[8.32, 4.54, 9.42], [3.36, 4.37, 9.94], [4.85, 11.35, 3.33], [9.54, 3.38, 2.81], [10.02, 2.72, 11.8], [5.73, 10.89, 10.15], [7.18, 7.8, 1.21], [0.05, 10.62, 5.62], [11.0, 9.73, 10.47], [7.27, 10.5, 6.15], [2.54, 0.36, 11.95], [2.85, 7.09, 7.49], [5.63, 11.06, 7.78], [10.18, 8.02, 0.71], [0.46, 4.01, 6.67], [10.7, 6.06, 5.51], [4.16, 6.1, 11.35], [3.39, 1.13, 2.82], [11.12, 1.78, 5.14], [4.91, 9.11, 2.56], [4.24, 4.91, 3.04], [7.76, 4.78, 4.85], [6.22, 10.98, 1.44], [6.16, 6.73, 10.43], [4.59, 2.76, 3.74], [6.06, 6.43, 2.8], [1.24, 0.92, 1.95], [3.73, 6.73, 4.41], [2.23, 6.06, 2.32], [6.42, 0.28, 4.83], [10.62, 0.1, 9.8], [9.51, 3.66, 6.84], [6.61, 3.3, 7.29], [3.06, 7.58, 0.59], [10.35, 8.86, 4.14], [11.89, 8.33, 7.69], [11.2, 5.19, 1.09], [1.49, 8.75, 3.68], [4.28, 10.55, 0.07], [1.73, 5.2, 8.44], [7.62, 1.63, 1.35], [0.09, 7.03, 10.52], [0.35, 4.03, 3.78], [6.86, 2.17, 3.47], [8.13, 8.92, 10.6], [5.54, 1.24, 6.78], [2.9, 2.73, 11.57], [9.11, 6.44, 2.99], [5.38, 4.56, 8.8], [1.01, 3.16, 0.99], [8.38, 7.14, 7.99], [4.9, 5.22, 6.6], [10.89, 5.68, 8.32]]}}, "density": {"method": "It's an input.", "g_per_cm3": 1.99}, "pressure": {"method": "The static pressure at that density, in r²SCAN+rVV10 by our DFT code.", "known_error": "It was within 1.5 GPa of VASP's in 19 films. It depends on the quench, and isn't a prediction of a deposited film's stress.", "gpa": -3.5}, "thermal_conductivity": {"method": "Calculated by the harmonic theory of Allen and Feldman, in r²SCAN+rVV10 without spin, by our plane-wave PAW DFT code. That relaxed the cell's atoms again at its volume, to 0.003 eV/Å, and found its force constants by perturbation theory, at 500 eV and the k-point (¼, ¼, ¼). They were interpolated to 4×4×4 wavevectors, with the long-ranged forces of the Born charges. A mode's diffusivity sums its couplings to the others by the heat flux, and we gave that sum's delta function a Gaussian's standard deviation of 1.4 meV, which is four spacings of the lower half of the modes. The modes have Bose–Einstein statistics, and the structure is frozen at every temperature. Anharmonicity, the long free paths of sound waves, any electrons' heat and a film's interfaces are left out.", "known_error": "It failed its check, and can read far too low. For 17 films of silicon nitride, silicon and carbon at room temperature, it gave a median 0.7 of the measured value, and 0.4 to 1.0 for eight in ten. It told them apart no better than one constant does. Hydrogenated silicon came out at a third of the measured value, and a bulk diamond-like carbon at under a tenth. Three carbon films read 0.8 to 1.5 at room temperature, and 0.4 to 0.9 at 100 K.", "at_300_k_w_per_m_k": 0.645, "along_x_y_and_z_at_300_k_w_per_m_k": [0.56, 0.679, 0.697], "by_temperature_w_per_m_k": {"100 K": 0.309, "150 K": 0.442, "200 K": 0.534, "250 K": 0.598, "300 K": 0.645, "400 K": 0.706, "500 K": 0.743, "600 K": 0.765}}, "dielectric_response": {"method": "Perturbation theory in r²SCAN+rVV10 by our DFT code, on a shifted 2×2×2 mesh, with the ions' part from the harmonic modes at Γ. One soft mode can dominate that part in a cell.", "known_error": "These weren't checked against measurements, and defect levels in a quenched cell's gap can inflate them. In 16 cells the electronic constant was a median 7% above that of a method in VASP, and the static one 11%.", "electronic_dielectric_constant": 5.13, "static_dielectric_constant": 7.59, "mean_born_charges_e": {"H": -0.24, "N": -2.5, "Si": 1.94}}, "run_times": ["r²SCAN+rVV10 relaxation, perturbation theory with a field and Allen–Feldman sums in our DFT code (123 atoms): 1,814 s on 16 vCPUs (AMD EPYC)."]}